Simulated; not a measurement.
{"formula": "CaCl2", "space_group": "Pbcn", "property": "orbital make-up of the electronic states", "method": {"name": "r²SCAN+rVV10, with Löwdin's projections of the states", "program": "our DFT code", "known_error": "In our tests on 61 crystals, our DFT code and VASP agreed within 0.05 eV on a centre and 1 point on a share nine times in ten, but another choice of orbitals often changes a share by 10 to 60% of itself, and typically moves a centre by 0.1 eV, or by 0.3 for an early metal's d and 0.7 for a metal's p."}, "notes": ["Our DFT code projects the states on free atoms' orbitals, made orthogonal by Löwdin's method, and our own script averages over energy, so counts and shares are approximate.", "A shell's centre is the mean energy of the middle 80% of its filled states, over all its element's atoms, and its marks are the means around their 10% and 90% points. Its count includes its share of the bonds, so a formally empty shell has one too.", "Energies are from the valence-band top, and states are counted down to −17 eV. A shell may have gaps between its marks, so its centre is a mean and needn't be a level. Weight in a distant band can pull a mark far out, and the centre too.", "The shares of the highest filled and the lowest empty state are means over any states that are degenerate with them. Those within 0.3 eV can differ, since a flatter band nearby can outweigh that state.", "The rest of the states lies in shells that aren't named, such as most elements' outer s, or in no orbital, as between the atoms. Most metals' empty p shells aren't projected on, so their neighbours' counts and shares take in part of that weight.", "The empty d shell of Ca is projected on for the shares, and not for the counts.", "The d shell of Ca is wide enough to take in part of the neighbours' states, so its weight in the filled states can be too high.", "The remaining notes are on the crystal's structure and ground state.", "A real form can lie above another if it is made at high pressure or temperature. DFT can also misrank two forms, as r²SCAN puts rutile above anatase, and hcp Co above bcc.", "The gap of a halide in r²SCAN+rVV10 is typically 25 to 35% too narrow, by our tests."], "caution": "The crystal's structure or ground state is in some doubt; see the notes after the results.", "structure": {"cell": {"a": 6.232, "b": 7.613, "c": 6.883}, "sites": [["Ca", "4c", 0, 0.1523, 0.25], ["Cl", "8d", 0.2408, 0.107, 0.5772]], "relaxed_in": "r²SCAN+rVV10", "starting_structure": "a calculated one from the Materials Project"}, "values": {"filled_shells": {"Cl 3p": {"electrons_per_atom": 5.8, "centre_eV": -1.11, "lower_mark_eV": -2.0, "upper_mark_eV": -0.3}}, "shares_within_0.3_eV_of_the_valence_band_top_percent": {"Cl 3p": 98, "Ca 3d": 2}, "shares_within_0.3_eV_of_the_conduction_band_bottom_percent": {"Ca 3d": 86, "Cl 3p": 2, "the rest": 11}, "shares_of_the_highest_filled_state_percent": {"Cl 3p": 100}, "shares_of_the_lowest_empty_state_percent": {"Ca 3d": 85, "Cl 3p": 2, "the rest": 13}}, "ground_state": {"method": "r²SCAN+rVV10", "program": "our DFT code", "energy_above_hull_meV_per_atom": 8, "magnetic_order": "none"}, "notes_on_the_results": {"notes": ["The remaining notes are on the crystal's structure and ground state.", "The crystal lies 8 meV per atom above another structure of this formula, one built by analogy in space group Pbca."]}, "run_times": {"this_property": ["Our DFT code, r²SCAN+rVV10 single point with density of states, 2 runs (12 atoms, 4×4×4 k-mesh, 576-point k-mesh for the density of states): 22 to 23 s each on 16 vCPUs (AMD EPYC).", "Of these, the runs added for the analysis of the shells (methods run: r²SCAN+rVV10) used 5.9 vCPU-minutes.", "Of these, the runs added for the analysis of the band edges (methods run: r²SCAN+rVV10) used 6.1 vCPU-minutes.", "A calculation may also rest on runs that weren't added for it."]}}